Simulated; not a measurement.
{"formula": "TaNi4Ga3", "space_group": "R-3m", "property": "plasma frequency and Fermi velocity", "method": {"name": "r²SCAN", "program": "The DFT code and BoltzTraP2 26.3.1", "known_error": "In our tests on 28 metals, its plasma frequencies missed the measured ones by 13% in the median and were mostly too high, most of all in the magnets Fe and FeSn, at 1.7 and 2.6 times the measured."}, "notes": ["BoltzTraP2 interpolated the bands from 512 irreducible k-points. The sums over the Fermi surface are at 300 K, without spin–orbit coupling. The plasma frequency is Drude's, unscreened. All electrons are taken to have one mean free path λ, which isn't calculated. Correlations that make electrons heavier are left out."], "values": {"plasma_frequency_eV": 4.05, "rms_fermi_velocity_1e5_m_per_s": 3.82, "resistivity_times_mean_free_path_1e-16_ohm_m2": 12.3, "lowest_plasma_frequency_eV": 4.02, "highest_plasma_frequency_eV": 4.1, "resistivity_times_mean_free_path_along_best_axis_1e-16_ohm_m2": 11.2, "resistivity_times_mean_free_path_along_worst_axis_1e-16_ohm_m2": 12.9}, "structure": {"cell": {"a": 4.122, "c": 20.488}, "sites": [["Ta", "3a", 0, 0, 0], ["Ni", "6c", 0, 0, 0.1256], ["Ni", "6c", 0, 0, 0.3807], ["Ga", "3b", 0, 0, 0.5], ["Ga", "6c", 0, 0, 0.2524]], "relaxed_in": "r²SCAN", "starting_structure": "a calculated one from the Alexandria database"}, "ground_state": {"method": "r²SCAN", "program": "dft", "energy_above_hull_meV_per_atom": 76, "magnetic_order": "none"}, "notes_on_the_results": {"notes": ["The plasma frequency is 4.02 eV in the ab plane and 4.10 along c, with a root mean square of 4.05. On their own k-mesh, these sums have 0.54 states per eV and atom at the Fermi level.", "The resistivity times λ is 12.9 × 10⁻¹⁶ Ω m² in the ab plane and 11.2 along c, with a harmonic mean of 12.3."]}, "run_times": {"this_property": ["r²SCAN single point with band energies, 2 runs (8 atoms, 500 k-points): 26 s (bands at 213 k-points) and 34 s (bands at 98 k-points) on 4 vCPUs (Intel Xeon).", "r²SCAN single point with band energies, 3 runs (8 atoms, 500 k-points): from 11 s (bands at 512 k-points) to 20 s (bands at 320 k-points) on 16 vCPUs (Intel Xeon), summing to 44 s.", "BoltzTraP2, band interpolation and Boltzmann transport, 3 runs (8 atoms, 6 bands): from 5 s (512 irreducible k-points) to 6 s (213 irreducible k-points) on 4 vCPUs, summing to 17 s.", "Together these used 17 vCPU-minutes."]}}